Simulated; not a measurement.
{"formula": "Ba2YInSe5", "space_group": "Cmc2_1", "property": "the gap, split-off energies, and Rashba and valley splittings of an insulator", "method": {"name": "a study of the band edges with spin–orbit coupling, starting from the crystal as relaxed in r²SCAN+rVV10", "program": "dft", "settings": {"functional": "r2SCAN"}, "run_in": "r²SCAN with spin–orbit coupling", "as_run": ["The DFT code calculated the crystal again in r²SCAN with spin–orbit coupling, self-consistently and with no atom moved."], "in_general": "The DFT code finds the band edges self-consistently with spin–orbit coupling, on the ground state's structure. A Rashba or other linear coefficient is half the slope at which the spins' branches part, from where time reversal joins them. In r²SCAN, split-off energies lie typically 5% under the measurements in Carrier and Wei (arXiv:cond-mat/0403409). One giant Rashba splitting matches Sakano's photoemission (arXiv:1205.3005). The gaps are too narrow. The DFT code gives the levels and spins. Our own scripts take their differences and slopes, and take the crystal field out of a split-off energy by Hopfield's model."}, "notes": ["The DFT code calculated the crystal again in r²SCAN with spin–orbit coupling, self-consistently and with no atom moved."], "caution": "Some of these results are doubtful; see the notes after them.", "values": {"band_gap_with_spin–orbit_coupling_in_r²SCAN_in_eV": 1.51, "split-off_energy_of_the_valence_edge_in_r²SCAN_in_eV": null, "spin_splitting_at_the_valence_edge_in_r²SCAN_in_meV": 0, "linear_coefficient_of_the_valence_edge's_spin_splitting_in_r²SCAN_in_eV_Å": 0.13, "share_of_Rashba's_pattern_in_the_valence_edge's_spins_in_r²SCAN_in_%": 41, "share_of_the_valence_edge's_spins_on_one_axis_in_r²SCAN_in_%": 99, "overall_share_of_the_valence_edge's_spins_on_one_axis_in_r²SCAN_in_%": 99, "split-off_energy_of_the_conduction_edge_in_r²SCAN_in_eV": null, "spin_splitting_at_the_conduction_edge_in_r²SCAN_in_meV": 0, "linear_coefficient_of_the_conduction_edge's_spin_splitting_in_r²SCAN_in_eV_Å": 0.14, "share_of_Rashba's_pattern_in_the_conduction_edge's_spins_in_r²SCAN_in_%": 83, "share_of_the_conduction_edge's_spins_on_one_axis_in_r²SCAN_in_%": 88, "overall_share_of_the_conduction_edge's_spins_on_one_axis_in_r²SCAN_in_%": 88, "valley_splitting_of_the_valence_edge_in_r²SCAN_in_meV": 0}, "structure": {"cell": {"a": 4.27, "b": 18.811, "c": 13.322}, "sites": [["Ba", "4a", 0, 0.1172, 0], ["Ba", "4a", 0, 0.1325, 0.3679], ["Y", "4a", 0, 0.2107, 0.6639], ["In", "4a", 0, 0.4482, 0.2449], ["Se", "4a", 0, 0.05, 0.6314], ["Se", "4a", 0, 0.291, 0.0238], ["Se", "4a", 0, 0.3129, 0.3127], ["Se", "4a", 0, 0.3568, 0.6813], ["Se", "4a", 0, 0.4948, 0.9163]], "relaxed_in": "r²SCAN+rVV10", "starting_structure": "a measured one from the Crystallography Open Database"}, "notes_on_the_results": {"notes": ["Band gap with the coupling: 1.51 eV, direct, at Γ, against 1.60 eV without it.", "Without the coupling, the valence edge at Γ has three levels within 120 meV. With it, the second pair of levels there lies 94 meV lower than the first, and the third 273 meV lower. The closest fit to one threefold level has a split-off energy of 209 meV. That doesn't count as a value, since without the coupling another level lies only 111 meV beyond them, and may be among those pairs.", "Without the coupling, the conduction edge isn't a threefold level that lies clear of the other bands, so it gets no split-off energy.", "Spins at the valence edge: the band's two branches lie within 1 meV of each other. Near Γ they part by 2αk, with a linear coefficient α of 0.13 eV Å along [0 1 0] and next to nothing across it. The spins keep mostly to one axis, along [1 0 0]. Their component along it makes up 99% of their squared length, with each direction of k weighted by its splitting squared. By the same measure, Rashba's pattern makes up 41%.", "Spins at the conduction edge: the band's two branches lie within 1 meV of each other. Near Γ they part by 2αk, with a linear coefficient α of 0.14 eV Å along [1 0 0], 0.05 along [0 1 0], and next to nothing at right angles to both. The spins mix Rashba's pattern with Dresselhaus's. Their component along any one axis makes up at most 88% of their squared length, with each direction of k weighted by its splitting squared. By the same measure, Rashba's pattern makes up 83%."]}, "run_times": {"this_calculation": ["r²SCAN single point, 2 runs (18 atoms): 20 s (20 k-points) and 53 s (80 k-points) on 4 vCPUs (AMD EPYC).", "r²SCAN single point with band energies (18 atoms, 20 k-points, bands at 48 k-points): 21 s on 16 vCPUs (AMD EPYC).", "r²SCAN single point with band energies (18 atoms, 20 k-points, bands at 4 k-points): 43 s on 4 vCPUs (AMD EPYC).", "r²SCAN+SOC single point with band energies (18 atoms, 20 k-points, with a search for the band edges over many further k-points): 3.1 min on 16 vCPUs (AMD EPYC).", "Together these used 64 vCPU-minutes."]}}